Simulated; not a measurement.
{"formula": "Y2MgSn2", "space_group": "Immm", "property": "Bader charges", "method": {"name": "r²SCAN, with Bader's analysis of the density", "program": "our DFT code", "known_error": "In our tests on over 100 crystals, our DFT code's and VASP's mean charges of an element differed by 0.01 e in the median, and by about 0.3 e at most, in perchlorates, where our DFT code's match a calculation with all the electrons."}, "notes": ["A Bader charge is not an oxidation state: in a salt it's usually smaller, and in an alloy it also counts how the atoms share the space.", "Our own script averages the atoms' charges, and gives any maximum of the density on a bond between two like atoms of a non-metal or metalloid to those atoms.", "Electrons between the atoms, as in an electride, count as an atom's unless the density has a maximum there.", "The values leave out spin–orbit coupling."], "caution": "The crystal's structure or ground state is in some doubt; see the notes after the results.", "structure": {"cell": {"a": 4.542, "b": 6.47, "c": 9.041}, "sites": [["Y", "4i", 0, 0, 0.2992], ["Mg", "2b", 0, 0.5, 0.5], ["Sn", "4g", 0, 0.2723, 0]], "relaxed_in": "r²SCAN", "starting_structure": "a calculated one from the Alexandria database"}, "values": {"mean_charges_e": {"Y": 1.5, "Mg": 1.31, "Sn": -2.16}, "mean_basin_volumes_Å3": {"Y": 19.1, "Mg": 9.9, "Sn": 42.4}}, "ground_state": {"method": "r²SCAN", "program": "our DFT code", "energy_above_hull_meV_per_atom": 82, "magnetic_order": "ferromagnetic"}, "notes_on_the_results": {"notes": ["The remaining notes are on the crystal's structure and ground state.", "Another structure of this formula, one built by analogy with a form of Y₂MgGe₂, in space group P4/mbm, lies 68 meV per atom below the crystal.", "DFT often gives a metal weak moments that the real one lacks, so this one's may not be real."]}, "run_times": {"this_property": ["Our DFT code, r²SCAN single point with Bader charges (5 atoms, 768 k-points, spin-polarised): 1.9 min on 4 vCPUs (Intel Xeon)."]}}